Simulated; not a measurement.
{"formula": "Sb4O5F2", "space_group": "P2_1/c", "property": "dielectric response", "method": {"name": "r²SCAN perturbation theory for the field, and r²SCAN+rVV10 finite displacements for the vibrations, at 0 K", "program": "dft", "known_error": "In our tests against measurements, in r²SCAN, electronic permittivities of main-group and closed-shell compounds were typically 4% too high (65 crystals)."}, "notes": ["The indices and the reflectance, at normal incidence, hold well below the gap and above the vibrations, and the polarisability is by Clausius and Mossotti's relation. A single permittivity is a mean over directions, and the single index and the reflectance follow from the mean electronic permittivity. The principal indices are listed lowest first, and the birefringence is their spread.", "Tensors have x along a and y in the plane of a and b, and a Born tensor is that of the atom at its site's listed position, with a row for each direction of the field. An element's sites are numbered in the structure's order.", "The listed frequencies are harmonic, at Γ and transverse, with each degenerate set given once, and a negative one is imaginary. Stability away from Γ wasn't calculated.", "The values leave out spin–orbit coupling.", "The remaining notes are on the crystal's structure and ground state.", "The gap in r²SCAN+rVV10 is typically 20 to 30% too narrow, by our tests."], "values": {"static_permittivity": null, "electronic_permittivity": 4.0, "ionic_permittivity": null, "refractive_index": 2.0, "principal_refractive_indices": [1.945, 1.959, 2.091], "birefringence": 0.147, "reflectance_below_the_gap": 0.111, "electronic_polarisability_Å3_per_formula_unit": 23.1, "static_permittivity_tensor": null, "electronic_permittivity_tensor": [[3.93, 0, 0.21], [0, 3.78, 0], [0.21, 0, 4.28]], "born_charges_e": [{"site": "Sb1", "mean": 3.7, "tensor": [[2.68, -0.17, -0.06], [-0.19, 3.65, 0.31], [0.01, 0.21, 4.77]]}, {"site": "Sb2", "mean": 3.54, "tensor": [[3.75, -0.6, 0.06], [-0.65, 3.35, 0.31], [0.08, 0.17, 3.52]]}, {"site": "O1", "mean": -2.2, "tensor": [[-1.64, -1.0, -0.52], [-1.91, -3.22, -1.25], [-1.06, -1.16, -1.74]]}, {"site": "O2", "mean": -2.26, "tensor": [[-1.91, -0.34, 0.51], [-1.0, -1.65, -0.65], [0.56, -0.88, -3.21]]}, {"site": "O3", "mean": -2.38, "tensor": [[-2.12, 0.86, 0], [1.0, -2.11, 0.98], [-0.08, 1.53, -2.91]]}, {"site": "F", "mean": -1.5, "tensor": [[-1.57, -0.76, -0.25], [-0.34, -1.63, -0.14], [-0.04, -0.19, -1.3]]}], "infrared_active_frequencies_cm-1": [-93, -92, 53, 56, 70, 74, 84, 111, 118, 143, 146, 172, 180, 191, 197, 222, 224, 263, 266, 297, 313, 331, 342, 401, 402, 477, 510, 586, 613, 648, 689, 871, 882], "permittivity_that_each_adds": null, "other_optical_frequencies_cm-1": [39, 54, 83, 83, 86, 117, 124, 135, 161, 169, 182, 193, 203, 211, 227, 241, 259, 270, 275, 297, 305, 333, 406, 414, 517, 543, 629, 705, 713, 721], "highest_polar_longitudinal_frequency_cm-1": 919}, "structure": {"cell": {"a": 5.739, "b": 5.067, "c": 13.383, "beta": 95.21}, "sites": [["Sb", "4e", 0.1976, 0.2244, 0.5555], ["Sb", "4e", 0.2431, 0.5843, 0.7981], ["O", "2a", 0, 0, 0], ["O", "4e", 0.0706, 0.0157, 0.4164], ["O", "4e", 0.0987, 0.1795, 0.2051], ["F", "4e", 0.457, 0.212, 0.3616]], "relaxed_in": "r²SCAN+rVV10", "starting_structure": "a calculated one from the Materials Project"}, "ground_state": {"method": "r²SCAN+rVV10", "program": "dft", "energy_above_hull_meV_per_atom": 45, "magnetic_order": "none"}, "notes_on_the_results": {"notes": ["Light that passes straight through the layers has indices of 1.945 and 2.055, which differ by 0.110.", "The static permittivity is too unsure to count as a result. A vibration at Γ is imaginary, at 93i cm⁻¹, so in r²SCAN+rVV10 the crystal would distort, unless zero-point motion or heat holds it. The ions' response holds only at a minimum. Moving the atoms along the vibration at 93i cm⁻¹ would lower the space group to Pc. From the electrons and the real vibrations alone, the static permittivity would be 8.90 along b, and from 10.1 to 20.9 in the plane of a and c, with a mean of 13.3. That leaves out a polar vibration that came out imaginary or at zero, so a real crystal's value may be far higher for a field along that vibration's dipole.", "The lowest optical vibration's kinetic energy is 88% O, and the highest one's 94% O.", "By site, the lowest vibration's kinetic energy is 63% O1 and 25% O2.", "The structure's symmetry forbids piezoelectricity.", "The remaining notes are on the crystal's structure and ground state.", "Another structure of this formula, one from the Materials Project in space group Pnma, whose strongest bonds, judged by their lengths, form chains, lies 16 meV per atom below the crystal."]}, "run_times": {"this_property": ["r²SCAN+rVV10 finite-difference Γ-point phonons with their ground state (22 atoms, 24 k-points): 2.1 min on 16 vCPUs (AMD EPYC).", "r²SCAN DFPT permittivity and Born charges with their ground state (22 atoms, 24 k-points, further k-points of its own for the field's response): 27 s on 16 vCPUs (Intel Xeon).", "Together these used 42 vCPU-minutes."]}}